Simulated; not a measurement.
{"series": "A free film of tetragonal (P4₂/nmc) Hf0.5Zr0.5O2 with (100) faces, 8 layers of cations thick, at its crystal's own lattice, with n × (O added as a peroxide) on each face of the cell", "what_changes": "the number n", "about": "These values are gathered from the members' own records, and the series may have further members that aren't given here. A pair of members is compared in the methods that have both. The methods disagree on it if two put it in opposite orders, each by more than any stated margin, and it's otherwise too close to tell if one is within that margin. Signs are counted likewise. A percentage is null where the mean size is within the margin. Agreement between methods doesn't show that they're right.", "quantities": [{"quantity": "the mean surface energy of its two faces, against free O2 at 0 K, in J/m²", "methods_and_checks": ["Single points, in VASP unless another code is named, on r²SCAN+rVV10 structures that the learned potential PET-MAD searched, at 0 K with static nuclei. One-shot HSE06 is HSE06's energy and levels on r²SCAN+rVV10's orbitals, without self-consistency. It hasn't been checked against measurements. A search with twice the effort, from another seed, found a lower form, by over 0.02 J/m², in 3 of 34 films with an ending or moved ions that keep their phase. The largest gain was 0.09 J/m², or 8% of their mean surface energy. The records give the forms so found, but a film with no such start may have missed as much."], "members": [{"member": "n = 1", "note": "A film that we count as having left this phase is 0.25 J/m² lower in r²SCAN+rVV10. Any faces with which it leaves its phase are passed over, so its faces needn't be those that it has at other thicknesses. The bare film that its change counts from is only metastable, 0.30 J/m² over one that has left the phase, in r²SCAN+rVV10.", "r²SCAN+rVV10": 1.852, "r²SCAN": 1.656, "PBEsol": 1.47, "LDA": 1.567, "one-shot HSE06": 1.609, "HSE06": 1.6}, {"member": "n = 3", "note": "A film that we count as having left this phase is 0.21 J/m² lower in r²SCAN+rVV10. Any faces with which it leaves its phase are passed over, so its faces needn't be those that it has at other thicknesses. The bare film that its change counts from is only metastable, 0.30 J/m² over one that has left the phase, in r²SCAN+rVV10.", "r²SCAN+rVV10": 2.357, "r²SCAN": 2.235, "PBEsol": 1.951, "LDA": 1.838, "one-shot HSE06": 2.263}], "agreement": {"margin": 0.02, "all methods": {"on_each_member's_sign": {"agree": 2, "disagree": 0}, "on_each_pair's_order": {"agree": 1, "disagree": 0}}, "r²SCAN against r²SCAN+rVV10": {"on_each_member's_sign": {"agree": 2, "disagree": 0}, "on_each_pair's_order": {"agree": 1, "disagree": 0}, "mean_difference": -0.159, "mean_absolute_difference_as_percent_of_the_mean_size": 7.6, "mean_absolute_difference_in_changes_between_members_as_percent_of_their_mean_size": 14.7}, "PBEsol against r²SCAN+rVV10": {"on_each_member's_sign": {"agree": 2, "disagree": 0}, "on_each_pair's_order": {"agree": 1, "disagree": 0}, "mean_difference": -0.394, "mean_absolute_difference_as_percent_of_the_mean_size": 18.7, "mean_absolute_difference_in_changes_between_members_as_percent_of_their_mean_size": 4.8}, "LDA against r²SCAN+rVV10": {"on_each_member's_sign": {"agree": 2, "disagree": 0}, "on_each_pair's_order": {"agree": 1, "disagree": 0}, "mean_difference": -0.402, "mean_absolute_difference_as_percent_of_the_mean_size": 19.1, "mean_absolute_difference_in_changes_between_members_as_percent_of_their_mean_size": 46.3}, "one-shot HSE06 against r²SCAN+rVV10": {"on_each_member's_sign": {"agree": 2, "disagree": 0}, "on_each_pair's_order": {"agree": 1, "disagree": 0}, "mean_difference": -0.169, "mean_absolute_difference_as_percent_of_the_mean_size": 8.0, "mean_absolute_difference_in_changes_between_members_as_percent_of_their_mean_size": 29.5}}}, {"quantity": "the film's energy over the compound's usual crystal, against free O2 at 0 K, in meV per cation", "methods_and_checks": ["Single points, in VASP unless another code is named, on r²SCAN+rVV10 structures that the learned potential PET-MAD searched, at 0 K with static nuclei. One-shot HSE06 is HSE06's energy and levels on r²SCAN+rVV10's orbitals, without self-consistency. It hasn't been checked against measurements. A search with twice the effort, from another seed, found a lower form, by over 0.02 J/m², in 3 of 34 films with an ending or moved ions that keep their phase. The largest gain was 0.09 J/m², or 8% of their mean surface energy. The records give the forms so found, but a film with no such start may have missed as much."], "members": [{"member": "n = 1", "note": "A film that we count as having left this phase is 0.25 J/m² lower in r²SCAN+rVV10. Any faces with which it leaves its phase are passed over, so its faces needn't be those that it has at other thicknesses. The bare film that its change counts from is only metastable, 0.30 J/m² over one that has left the phase, in r²SCAN+rVV10.", "r²SCAN+rVV10": 630.6, "r²SCAN": 592.8, "PBEsol": 532.0, "LDA": 537.9, "one-shot HSE06": 591.1, "HSE06": 587.5}, {"member": "n = 3", "note": "A film that we count as having left this phase is 0.21 J/m² lower in r²SCAN+rVV10. Any faces with which it leaves its phase are passed over, so its faces needn't be those that it has at other thicknesses. The bare film that its change counts from is only metastable, 0.30 J/m² over one that has left the phase, in r²SCAN+rVV10.", "r²SCAN+rVV10": 776.7, "r²SCAN": 760.5, "PBEsol": 671.2, "LDA": 616.4, "one-shot HSE06": 780.6}], "agreement": {"margin": 3.0, "all methods": {"on_each_member's_sign": {"agree": 2, "disagree": 0}, "on_each_pair's_order": {"agree": 1, "disagree": 0}}, "r²SCAN against r²SCAN+rVV10": {"on_each_member's_sign": {"agree": 2, "disagree": 0}, "on_each_pair's_order": {"agree": 1, "disagree": 0}, "mean_difference": -27.0, "mean_absolute_difference_as_percent_of_the_mean_size": 3.8, "mean_absolute_difference_in_changes_between_members_as_percent_of_their_mean_size": 14.8}, "PBEsol against r²SCAN+rVV10": {"on_each_member's_sign": {"agree": 2, "disagree": 0}, "on_each_pair's_order": {"agree": 1, "disagree": 0}, "mean_difference": -102.0, "mean_absolute_difference_as_percent_of_the_mean_size": 14.5, "mean_absolute_difference_in_changes_between_members_as_percent_of_their_mean_size": 4.7}, "LDA against r²SCAN+rVV10": {"on_each_member's_sign": {"agree": 2, "disagree": 0}, "on_each_pair's_order": {"agree": 1, "disagree": 0}, "mean_difference": -127.0, "mean_absolute_difference_as_percent_of_the_mean_size": 18.0, "mean_absolute_difference_in_changes_between_members_as_percent_of_their_mean_size": 46.3}, "one-shot HSE06 against r²SCAN+rVV10": {"on_each_member's_sign": {"agree": 2, "disagree": 0}, "on_each_pair's_order": {"agree": 1, "disagree": 0}, "mean_difference": -17.8, "mean_absolute_difference_as_percent_of_the_mean_size": 3.1, "mean_absolute_difference_in_changes_between_members_as_percent_of_their_mean_size": 29.7}}}, {"quantity": "the film's gap, in eV", "methods_and_checks": ["Single points, in VASP unless another code is named, on r²SCAN+rVV10 structures that the learned potential PET-MAD searched, at 0 K with static nuclei. One-shot HSE06 is HSE06's energy and levels on r²SCAN+rVV10's orbitals, without self-consistency. The crystals' ionisation energies in HSE06, one-shot or self-consistent, against 9 from photoemission on oxides and GaN: 7% off on average (our mark is 10%), and 3 are too large in size; the changes between them are 71% off (mark 50%), and 24 of 27 go the right way. This missed our marks. A search with twice the effort, from another seed, found a lower form, by over 0.02 J/m², in 3 of 34 films with an ending or moved ions that keep their phase. The largest gain was 0.09 J/m², or 8% of their mean surface energy. The records give the forms so found, but a film with no such start may have missed as much. One-shot gaps are wider than self-consistent ones by 10% in TiO2, 32% in CeO2, and within 5% of them in our other compounds that had both."], "members": [{"member": "n = 1", "note": "A film that we count as having left this phase is 0.25 J/m² lower in r²SCAN+rVV10. Any faces with which it leaves its phase are passed over, so its faces needn't be those that it has at other thicknesses. The bare film that its change counts from is only metastable, 0.30 J/m² over one that has left the phase, in r²SCAN+rVV10.", "r²SCAN+rVV10": 3.82, "one-shot HSE06": 5.13, "HSE06": 5.03}, {"member": "n = 3", "note": "A film that we count as having left this phase is 0.21 J/m² lower in r²SCAN+rVV10. Any faces with which it leaves its phase are passed over, so its faces needn't be those that it has at other thicknesses. The bare film that its change counts from is only metastable, 0.30 J/m² over one that has left the phase, in r²SCAN+rVV10.", "r²SCAN+rVV10": 3.04, "one-shot HSE06": 4.5}], "agreement": {"margin": 0.05, "all methods": {"on_each_member's_sign": {"agree": 2, "disagree": 0}, "on_each_pair's_order": {"agree": 1, "disagree": 0}}, "one-shot HSE06 against r²SCAN+rVV10": {"on_each_member's_sign": {"agree": 2, "disagree": 0}, "on_each_pair's_order": {"agree": 1, "disagree": 0}, "mean_difference": 1.39, "mean_absolute_difference_as_percent_of_the_mean_size": 40.4, "mean_absolute_difference_in_changes_between_members_as_percent_of_their_mean_size": 19.2}}}, {"quantity": "the crystal's ionisation energy through the film's faces, as their mean, in eV", "methods_and_checks": ["Single points, in VASP unless another code is named, on r²SCAN+rVV10 structures that the learned potential PET-MAD searched, at 0 K with static nuclei. One-shot HSE06 is HSE06's energy and levels on r²SCAN+rVV10's orbitals, without self-consistency. The crystals' ionisation energies in HSE06, one-shot or self-consistent, against 9 from photoemission on oxides and GaN: 7% off on average (our mark is 10%), and 3 are too large in size; the changes between them are 71% off (mark 50%), and 24 of 27 go the right way. This missed our marks. A search with twice the effort, from another seed, found a lower form, by over 0.02 J/m², in 3 of 34 films with an ending or moved ions that keep their phase. The largest gain was 0.09 J/m², or 8% of their mean surface energy. The records give the forms so found, but a film with no such start may have missed as much. One-shot gaps are wider than self-consistent ones by 10% in TiO2, 32% in CeO2, and within 5% of them in our other compounds that had both."], "members": [{"member": "n = 1", "note": "A film that we count as having left this phase is 0.25 J/m² lower in r²SCAN+rVV10. Any faces with which it leaves its phase are passed over, so its faces needn't be those that it has at other thicknesses. The bare film that its change counts from is only metastable, 0.30 J/m² over one that has left the phase, in r²SCAN+rVV10.", "r²SCAN+rVV10": 7.0, "one-shot HSE06": 7.7, "HSE06": 7.68}, {"member": "n = 3", "note": "A film that we count as having left this phase is 0.21 J/m² lower in r²SCAN+rVV10. Any faces with which it leaves its phase are passed over, so its faces needn't be those that it has at other thicknesses. The bare film that its change counts from is only metastable, 0.30 J/m² over one that has left the phase, in r²SCAN+rVV10.", "r²SCAN+rVV10": 8.86, "one-shot HSE06": 9.57}], "agreement": {"margin": 0.05, "all methods": {"on_each_member's_sign": {"agree": 2, "disagree": 0}, "on_each_pair's_order": {"agree": 1, "disagree": 0}}, "one-shot HSE06 against r²SCAN+rVV10": {"on_each_member's_sign": {"agree": 2, "disagree": 0}, "on_each_pair's_order": {"agree": 1, "disagree": 0}, "mean_difference": 0.705, "mean_absolute_difference_as_percent_of_the_mean_size": 8.9, "mean_absolute_difference_in_changes_between_members_as_percent_of_their_mean_size": 0.5}}}, {"quantity": "the energy of the change from the bare film, against free O2 at 0 K, in eV for each (O added as a peroxide)", "methods_and_checks": ["Single points, in VASP unless another code is named, on r²SCAN+rVV10 structures that the learned potential PET-MAD searched, at 0 K with static nuclei. One-shot HSE06 is HSE06's energy and levels on r²SCAN+rVV10's orbitals, without self-consistency. It hasn't been checked against measurements. A search with twice the effort, from another seed, found a lower form, by over 0.02 J/m², in 3 of 34 films with an ending or moved ions that keep their phase. The largest gain was 0.09 J/m², or 8% of their mean surface energy. The records give the forms so found, but a film with no such start may have missed as much."], "members": [{"member": "n = 1", "note": "A film that we count as having left this phase is 0.25 J/m² lower in r²SCAN+rVV10. Any faces with which it leaves its phase are passed over, so its faces needn't be those that it has at other thicknesses. The bare film that its change counts from is only metastable, 0.30 J/m² over one that has left the phase, in r²SCAN+rVV10.", "r²SCAN+rVV10": -0.113, "r²SCAN": 0.022, "PBEsol": -0.185, "LDA": -0.613, "one-shot HSE06": 0.151, "HSE06": 0.133}, {"member": "n = 3", "note": "A film that we count as having left this phase is 0.21 J/m² lower in r²SCAN+rVV10. Any faces with which it leaves its phase are passed over, so its faces needn't be those that it has at other thicknesses. The bare film that its change counts from is only metastable, 0.30 J/m² over one that has left the phase, in r²SCAN+rVV10.", "r²SCAN+rVV10": 0.352, "r²SCAN": 0.455, "PBEsol": 0.31, "LDA": 0.005, "one-shot HSE06": 0.556}], "agreement": {"margin": 0.03, "all methods": {"on_each_member's_sign": {"agree": 0, "disagree": 1, "too_close_to_tell": 1}, "on_each_pair's_order": {"agree": 1, "disagree": 0}}, "r²SCAN against r²SCAN+rVV10": {"on_each_member's_sign": {"agree": 1, "disagree": 0, "too_close_to_tell": 1}, "on_each_pair's_order": {"agree": 1, "disagree": 0}, "mean_difference": 0.119, "mean_absolute_difference_as_percent_of_the_mean_size": 51.2, "mean_absolute_difference_in_changes_between_members_as_percent_of_their_mean_size": 6.9}, "PBEsol against r²SCAN+rVV10": {"on_each_member's_sign": {"agree": 2, "disagree": 0}, "on_each_pair's_order": {"agree": 1, "disagree": 0}, "mean_difference": -0.057, "mean_absolute_difference_as_percent_of_the_mean_size": 24.5, "mean_absolute_difference_in_changes_between_members_as_percent_of_their_mean_size": 6.5}, "LDA against r²SCAN+rVV10": {"on_each_member's_sign": {"agree": 1, "disagree": 0, "too_close_to_tell": 1}, "on_each_pair's_order": {"agree": 1, "disagree": 0}, "mean_difference": -0.423, "mean_absolute_difference_as_percent_of_the_mean_size": 182.2, "mean_absolute_difference_in_changes_between_members_as_percent_of_their_mean_size": 32.9}, "one-shot HSE06 against r²SCAN+rVV10": {"on_each_member's_sign": {"agree": 1, "disagree": 1}, "on_each_pair's_order": {"agree": 1, "disagree": 0}, "mean_difference": 0.234, "mean_absolute_difference_as_percent_of_the_mean_size": 100.6, "mean_absolute_difference_in_changes_between_members_as_percent_of_their_mean_size": 12.9}}}, {"quantity": "the mean surface stress, in N/m", "methods_and_checks": ["Single points, in VASP unless another code is named, on r²SCAN+rVV10 structures that the learned potential PET-MAD searched, at 0 K with static nuclei. One-shot HSE06 is HSE06's energy and levels on r²SCAN+rVV10's orbitals, without self-consistency. It hasn't been checked against measurements. A search with twice the effort, from another seed, found a lower form, by over 0.02 J/m², in 3 of 34 films with an ending or moved ions that keep their phase. The largest gain was 0.09 J/m², or 8% of their mean surface energy. The records give the forms so found, but a film with no such start may have missed as much."], "members": [{"member": "n = 1", "note": "A film that we count as having left this phase is 0.25 J/m² lower in r²SCAN+rVV10. Any faces with which it leaves its phase are passed over, so its faces needn't be those that it has at other thicknesses. The bare film that its change counts from is only metastable, 0.30 J/m² over one that has left the phase, in r²SCAN+rVV10.", "r²SCAN+rVV10": 2.43}, {"member": "n = 3", "note": "A film that we count as having left this phase is 0.21 J/m² lower in r²SCAN+rVV10. Any faces with which it leaves its phase are passed over, so its faces needn't be those that it has at other thicknesses. The bare film that its change counts from is only metastable, 0.30 J/m² over one that has left the phase, in r²SCAN+rVV10.", "r²SCAN+rVV10": 0.92}]}]}